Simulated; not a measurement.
{"defect": "a vacancy of O", "place": "6.2 Å from the electrode's outer plane at interface 2, in the amorphous SiO₂", "stack": "amorphous SiO₂ between TiN(001) electrodes with 1.7 more O per nm²", "series": ["A vacancy of O, in a stack of amorphous SiO₂ between TiN(001) electrodes with 1.7 more O per nm², by its depth"], "model": "The clean cell has 266 atoms and an area of 116 Å², with sides of 10.8 and 10.8 Å. It repeats the electrode and the oxide with no vacuum, so it's a shorted capacitor with two interfaces, whose outer planes of metal are 20.8 Å apart. The electrode is 5 atomic planes of rock-salt TiN(001). It has r²SCAN's lattice. The oxide has 2 O atoms beyond its formula for each interface. The learned potential PET-MAD melted the oxide and cooled it over 19 ps to its bulk's density, with springs that kept the electrode whole, the silica fully bonded and the layers from mixing. r²SCAN took the lowest of 2 such stacks, tried 14 local disturbances on it (none of the last round lowered it by over 0.06 eV), and relaxed its atoms and period. It is one model, and a real interface has many structures. A barrier comes from a straight line through the oxide's inner potentials, extended towards the metal, though in a glass they can bend. ", "method": "Plane-wave PAW DFT, with waves that fade out about a cutoff of 510 eV and end at 561, a shifted 2×2×1 k-mesh and 0.2 eV of Gaussian smearing, extrapolated to none. The meta-GGA r²SCAN and the screened hybrid HSE06 each relaxed all the atoms, and the meta-GGA LAK is a single point on r²SCAN's structures. Each functional's last run had a search for lower electronic states, and a free spin unless a note says otherwise. A hybrid gives the oxide the widest gap of these, and is the least suited to the metal. The learned potential PET-MAD relaxed 15 starts at this site. r²SCAN relaxed 4 of the resulting forms and the unrelaxed site, and then the lowest with its ions moved as for a higher and a lower charge. HSE06 began from r²SCAN's lowest, from any near rival of another charge, from the unrelaxed site, and with those moves if a level lay near the Fermi level. Before r²SCAN's lowest form was chosen, another learned potential relaxed 64 distortions of the best so far, which gave no new form to try. The lattice is the clean stack's. Every formation energy includes r²SCAN's step to a 4×4×1 mesh, which is −0.00 eV. The oxide's band edges are its bulk's in the same functional, lined up by the potential at its inner atoms. A glass's lie in the tails of its bands. The cell is neutral, so any charge on the defect comes from the electrodes, whose Fermi level sets it. Every value is for this cell's 8.6 × 10¹³ defects per cm², with no correction to a lone defect. Inside the oxide that density favours smaller charges, lowers a positive defect's levels and raises a negative one's. No value has vibrations or temperature.", "known_errors": "Against 10 measured barriers for electrons, in stacks with stoichiometric interfaces, HSE06 was 1.34 eV off on average (42% of their size), mostly too low. That failed our check, as it did no better between like cases than predicting no change. Against 8 measured barriers for electrons, in stacks with oxidised interfaces, HSE06 was 0.80 eV off on average (25% of their size), mostly too low. That failed our check, as it did no better between like cases than predicting no change. A defect's shift of the barrier had the measured sign in 9 of 9 cases in HSE06, as a median over sites, though 7 of those medians were under 0.1 eV. No formation energy or size of a shift was checked. Where this model's barriers differ from a real gate's, a defect inside the oxide can take another charge there, and its energy differs by about its charge times that. In r²SCAN, doubling the cell's area (at one k-point) lowered the formation energies of charged defects inside the oxide by 0.07 to 0.21 eV in HfO₂ (four cases, averaging 3.5% of their mean size) and by 0.4 to 0.5 eV in SiO₂ (three, 23%). It moved two in amorphous Al₂O₃ by −0.1 and +0.7 eV, the second of which had rebuilt the small cell's glass, and two at an interface by up to 0.06 eV. A harder search, from other random starts, agreed within 0.02 eV in 22 of 23 sampled cases, and lowered one O vacancy in a glass by 1.4 eV (23%). Both used only PET-MAD. Further starts from another learned potential lowered 5 of 50 cases by over 0.1 eV, by a median of 0.4 eV (19%) and up to 4.8, and the method says whether this case had those. No search annealed, so a lower form can still be missed, above all in a glass.", "conventions": "A formation energy exchanges atoms with O₂ molecules. Edges and peaks count from the Fermi level, and the near atoms' places from the defect, with z rising through the oxide from interface 1 to 2. The barrier runs from the Fermi level to the oxide's conduction edge, and HSE06's is for its own relaxed stack. The bands' shift fades towards a far electrode because the two are shorted. A peak is one in the density of Kohn–Sham states on the oxide's atoms near the defect, between −5 and +2.8 eV, and isn't a charge transition level. An orbital of both spins that lay wholly on those atoms would count as two states. The defect's charge state counts from the clean site, and is inferred from the count of electrons, the spin and the electrode's gain of Bader electrons, where those agree. Other charge states are given if they were found within 0.7 eV in r²SCAN, or 0.35 in HSE06. The electrode's gain is a tenth to four fifths of the charge, since the oxide's polarisation offsets part of it, and its outer layer can take part. The energy of moving this site's O atom elsewhere is the vacancy's formation energy plus that of the O in its new place, in a separate cell with r²SCAN's structure, so the two don't interact. A negative scavenging energy means that the electrode's interior would take it. An O that is added at the interface often takes another's site and pushes that one along it or into the oxide, so its energy depends on this model's structure.", "the_site_in_the_clean_stack_in_r²SCAN": [{"atom": "O190", "bonds_angstrom": ["Si 1.61", "Si 1.62"], "bader_charge": -1.67}], "formation_energy_eV": {"HSE06": 5.55, "LAK": 5.63, "r²SCAN": 5.72}, "inferred_charge_state": {"HSE06": "0", "LAK": "0", "r²SCAN": "0"}, "scavenging_energies_eV": {"on an inner site of the electrode's N, which is pushed towards the interface or into it": {"HSE06": 3.98, "LAK": 3.43, "r²SCAN": 3.84}, "in a vacancy of N that the electrode already has": {"HSE06": 1.41, "LAK": 1.11, "r²SCAN": 1.02}}, "moving_its_O_to_the_nearer_interface_eV": {"HSE06": 1.31, "LAK": 1.3, "r²SCAN": 1.43}, "electron_barrier_of_the_clean_interface_eV": {"HSE06": 2.79, "LAK": 2.3, "r²SCAN": 2.58}, "agreement_of_the_functionals": {"formation_energy": "the same sign in all, with a spread of 0.17 eV, or 3% of its mean size"}, "relaxed_structure": {"HSE06": {"bonds_angstrom": {"Si179": {"O266": 1.62, "O203": 1.63, "O246": 1.65, "Si211": 2.46}, "Si211": {"O134": 1.63, "O219": 1.63, "O252": 1.64, "Si179": 2.46}}, "distances_across_the_vacancy_angstrom": {"Si179–Si211": {"now": 2.46, "clean": 3.03}}, "new_bonds_between_host_atoms_angstrom": {"Si179–Si211": 2.46}, "largest_move_of_a_host_atom_angstrom": {"within 5 Å": 0.47, "beyond": 0.19}, "near_atoms_angstrom": {"Si211": [0.91, 0.89, 0.27], "Si179": [-0.32, -1.19, 0.72], "O219": [0.1, 2.17, -0.35], "O134": [2.15, 0.53, -0.72], "O266": [0.02, -1.07, 2.3], "O203": [0.46, -2.51, 0.15], "O246": [-1.91, -1.61, 0.58], "O252": [1.63, 1.36, 1.66], "O218": [-1.21, -0.35, -2.43], "Si145": [-0.22, 0.49, -3.42], "Si240": [-0.16, 3.02, -1.7], "O161": [-0.15, 2.02, -2.96], "O226": [1.26, -0.13, -3.45], "O201": [-2.79, 0.81, 2.48], "Si205": [1.14, -1.67, 3.27], "Si187": [3.52, 0.68, -1.53], "Si242": [-2.68, -0.92, -2.88]}}, "r²SCAN": {"bonds_angstrom": {"Si179": {"O266": 1.62, "O203": 1.64, "O246": 1.66, "Si211": 2.45}, "Si211": {"O134": 1.63, "O219": 1.64, "O252": 1.64, "Si179": 2.45}}, "distances_across_the_vacancy_angstrom": {"Si179–Si211": {"now": 2.45, "clean": 3.02}}, "new_bonds_between_host_atoms_angstrom": {"Si179–Si211": 2.45}, "largest_move_of_a_host_atom_angstrom": {"within 5 Å": 0.48, "beyond": 0.18}}}, "electrons": {"HSE06": {"oxide_edges_nearest_the_defect_in_the_clean_stack_eV": {"valence": -4.73, "conduction": 2.75}, "those_edges_as_the_layer_of_defects_shifts_them_eV": {"valence": -4.74, "conduction": 2.73}, "peaks_that_it_adds_in_that_gap": [{"eV": -3.9, "state": "filled", "states_on_the_near_atoms": 1.8, "mostly_on": ["Si179", "Si211", "O266"]}], "bader_electrons_gained_by_the_electrode": -0.01, "bader_charges": {"Si179": 2.52, "Si211": 2.54}, "their_changes_from_the_clean_stack": {"Si179": -0.82, "Si211": -0.81}, "spin_on_the_near_atoms_muB": 0.0, "shift_of_the_oxide's_bands_eV_by_distance_from_that_interface": {"4 Å": 0.01, "8 Å": -0.03, "10 Å": -0.05, "14 Å": -0.02, "17 Å": 0.0}}, "LAK": {"oxide_edges_nearest_the_defect_in_the_clean_stack_eV": {"valence": -3.94, "conduction": 2.28}, "those_edges_as_the_layer_of_defects_shifts_them_eV": {"valence": -3.96, "conduction": 2.26}, "peaks_that_it_adds_in_that_gap": [{"eV": -3.36, "state": "filled", "states_on_the_near_atoms": 1.7, "mostly_on": ["O266", "Si179", "Si211"]}], "bader_electrons_gained_by_the_electrode": 0.0, "bader_charges": {"Si179": 2.54, "Si211": 2.57}, "their_changes_from_the_clean_stack": {"Si179": -0.85, "Si211": -0.82}, "spin_on_the_near_atoms_muB": 0.0, "shift_of_the_oxide's_bands_eV_by_distance_from_that_interface": {"4 Å": 0.0, "8 Å": -0.03, "10 Å": -0.06, "14 Å": -0.03, "17 Å": 0.0}}, "r²SCAN": {"oxide_edges_nearest_the_defect_in_the_clean_stack_eV": {"valence": -3.81, "conduction": 2.55}, "those_edges_as_the_layer_of_defects_shifts_them_eV": {"valence": -3.83, "conduction": 2.53}, "peaks_that_it_adds_in_that_gap": [{"eV": -3.2, "state": "filled", "states_on_the_near_atoms": 1.8, "mostly_on": ["Si179", "O266", "Si211"]}], "bader_electrons_gained_by_the_electrode": -0.01, "bader_charges": {"Si179": 2.52, "Si211": 2.55}, "their_changes_from_the_clean_stack": {"Si179": -0.84, "Si211": -0.81}, "spin_on_the_near_atoms_muB": 0.0, "shift_of_the_oxide's_bands_eV_by_distance_from_that_interface": {"4 Å": 0.0, "8 Å": -0.03, "10 Å": -0.06, "14 Å": -0.03, "17 Å": 0.0}}}, "run_times": ["search of the defect's forms with the learned potential PET-MAD, 5 runs (265 to 267 atoms): 148 to 541 s each on 16 vCPUs (AMD EPYC, Intel Xeon).", "relaxation with r²SCAN, 20 runs (265 to 267 atoms): 79 to 1,800 s each on 16 vCPUs (AMD EPYC, Intel Xeon).", "single point with r²SCAN, 11 runs (265 to 267 atoms): 351 to 2,013 s each on 16 vCPUs (AMD EPYC, Intel Xeon, Intel Xeon Platinum 8488C).", "relaxation with r²SCAN, 2 runs (265 atoms): 30 to 32 s each on one H100.", "relaxations with a learned potential, and not DFT, 5 runs (265 to 267 atoms): 9 to 13 s each on one shared H100.", "single point with r²SCAN (265 atoms): 16 s on one H100.", "single point with HSE06, 6 runs (265 to 267 atoms): 206 to 439 s each on one H200.", "relaxation with HSE06 (266 atoms): 31 s on one H200.", "relaxation with HSE06, 2 runs (265 atoms): 262 to 280 s each on one H100.", "run in the DFT code that needed a larger machine, 3 runs (265 atoms): 1,846 to 3,580 s each on 32 vCPUs (AMD EPYC 9755, Intel Xeon).", "relaxation with HSE06 (265 atoms): 10,291 s on 60 vCPUs (Intel Xeon).", "single point with HSE06, with no result as it ran out of memory, 3 runs: 495 to 502 s each on one H100.", "run in the DFT code that needed a larger machine (265 atoms): 13,162 s on 60 vCPUs (AMD EPYC).", "single point with HSE06 (265 atoms): 8,050 s on 60 vCPUs (AMD EPYC).", "single point with LAK, 5 runs (265 to 267 atoms): 733 to 2,024 s each on 16 vCPUs (AMD EPYC, Intel Xeon).", "single point with LAK (265 atoms): 40 s on one H100.", "survey of an interstitial's places with the learned potential PET-MAD, 2 runs (267 atoms): 98 to 196 s each on 16 vCPUs (AMD EPYC).", "single point with PBEsol, 5 runs (265 to 267 atoms): 420 to 882 s each on 16 vCPUs (AMD EPYC, Intel Xeon)."]}